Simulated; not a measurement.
{"formula": "AgMn4O8", "space_group": "I4/m", "property": "magnetic ordering temperature, exchange couplings and magnons", "method": {"name": "r²SCAN linear response, with a classical Monte Carlo", "program": "The DFT code and UppASD 6.0.2"}, "notes": ["The spins are turned slightly, with all the electrons free to relax, and the energy is mapped on E = −Σ J e·e over pairs of unit vectors, so a positive J favours parallel spins.", "The response leaves out the U with which the crystal was relaxed.", "The Curie–Weiss temperature is much rougher than an ordering temperature, and can have the wrong sign where couplings compete.", "A coupling's neighbours are the number of such pairs that an atom of its first site has, on average.", "An element's sites are numbered as they come in the structure.", "The remaining notes are on the crystal's structure and ground state.", "r²SCAN+U can choose the wrong magnetic order, or give one to a crystal that really has none."], "caution": "Some of these results are doubtful; see the notes after them.", "values": {"curie_temperature_K": 62, "mean_field_temperature_K": 73, "curie_weiss_temperature_K": 73, "model_keeps_the_order": true, "magnon_bandwidth_meV": 24, "spin_wave_stiffness_meV_Å2": 55, "exchange_stiffness_pJ_per_m": 2.1, "mean_spins_with_what_they_induce_μB": {"Mn": 3.25}, "chief_couplings": [{"pair": "Mn–Mn", "distance_Å": 2.93, "neighbours": 2, "J_meV": 3.07}, {"pair": "Mn–Mn", "distance_Å": 2.93, "neighbours": 2, "J_meV": 0.41}, {"pair": "Mn–Mn", "distance_Å": 3.41, "neighbours": 4, "J_meV": -1.13}, {"pair": "Mn–Mn", "distance_Å": 5.0, "neighbours": 2, "J_meV": 1.45}, {"pair": "Mn–Mn", "distance_Å": 5.36, "neighbours": 6, "J_meV": 0.62}, {"pair": "Mn–Mn", "distance_Å": 5.79, "neighbours": 4, "J_meV": 0.81}, {"pair": "Mn–Mn", "distance_Å": 6.1, "neighbours": 4, "J_meV": 0.53}, {"pair": "Mn–Mn", "distance_Å": 9.44, "neighbours": 2, "J_meV": 0.53}]}, "structure": {"cell": {"a": 9.719, "c": 2.928}, "sites": [["Ag", "2a", 0, 0, 0], ["Mn", "8h", 0.1681, 0.3514, 0], ["O", "8h", 0.1519, 0.802, 0], ["O", "8h", 0.1635, 0.5449, 0]], "relaxed_in": "r²SCAN+U (U = 1.7 eV on Mn)", "starting_structure": "a calculated one from the Open Quantum Materials Database"}, "ground_state": {"method": "r²SCAN+U", "program": "dft", "energy_above_hull_meV_per_atom": 0, "magnetic_order": "ferromagnetic"}, "notes_on_the_results": {"notes": ["An oxide or a halide without a gap is often a false metal, whose couplings can be far from the real crystal's.", "In this calculation it is a metal. The moment on O2 (0.10 μB) counts as induced, and not as a spin. Induced moments are by Hirshfeld's partitioning.", "All of one atom's couplings add up to: Mn +18.9 meV. The model fades them out between 12 and 24 Å, and each sum is of the faded ones, though the chief couplings are given whole.", "In the model this order is stable against every small turn, so no spiral, canting or other order lies lower.", "The magnons are from linear spin-wave theory without anisotropy. The higher magnons would be broadened by the electrons' spin flips.", "The response is on a k-mesh of 625 points, with a smearing of 0.1 eV.", "A metal's distant couplings converge slowly. In our test on 142 metals of up to 16 atoms, by the force theorem, a k-mesh 1.5 times as fine, with the couplings faded out by 36 Å, changed the mean-field temperature by a median 1%. It changed those stiffnesses and magnon speeds that we would give as values by a median 3%, and one in ten by over 14%, and it reversed the order's stability against small turns in 9 of the metals.", "The remaining notes are on the crystal's structure and ground state.", "The crystal comes out as a metal with its U, which suits insulators: a U favours moments, and an order of charges or orbitals that would open a gap can be missed."]}, "run_times": {"this_property": ["r²SCAN single point (13 atoms, 96 k-points, spin-polarised, light settings): 14 s on 4 vCPUs (AMD EPYC).", "r²SCAN single point with exchange couplings (13 atoms, 625 k-points, spin-polarised): 22 min on 8 vCPUs (Intel Xeon).", "UppASD, classical Heisenberg Monte Carlo temperature scan with the model's ground state and spin waves (4 spins and 3,324 couplings per cell, supercells of some thousands of spins): 7.2 min on 2 vCPUs (AMD EPYC).", "Together these used 3.1 vCPU-hours."]}}